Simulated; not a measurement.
{"material": "Er on ZnTe(001)", "family": "semiconductors under one contact", "design": {"semiconductor": "ZnTe", "face": "(001)", "contact": "Er"}, "name": "Er on ZnTe(001)", "semiconductor": "ZnTe", "semiconductor_face": "(001)", "contact": "Er", "contact_structure": "hcp", "contact_space_group": "P6_3/mmc", "spin": "none, so any magnetic order is left out", "terminating_element": null, "segregated_element": null, "method": "Periodic cells of alternating semiconductor and contact, each with two interfaces and its own orientation of the contact, which takes the strain. The learned potential PET-MAD chose each cell's endings and arrangement. Our DFT code then relaxed all but the semiconductor's middle in r²SCAN (PAW, 480 eV). A barrier joins r²SCAN's Fermi level to the bulk's HSE06 band edges through the electrostatic potential in that middle, with spin–orbit coupling in the valence edge. It and the interface energy are means of the cell's two interfaces. The interface energy is against the bulk semiconductor and the strained contact, whose strain energy is the learned potential's, at the chemical potentials given, which are in the middle of any range that is left free, and against the pure element for any added atoms. That with no reservoir has each cell at the potentials that favour it least, of those that the two crystals allow. A relaxation has settled once its forces are under 0.12 eV/Å and the next step promises under 0.03 eV, or once they are under 0.35 eV/Å and two steps have gained under 0.03 eV.", "check_against_measurements": {"summary": "The calculated electron barriers were compared with 84 published values, for cleanly laid metals and a few silicides on 16 semiconductors, and their difference between two semiconductors under one contact was 0.42 eV off (root mean square), or 0.38 eV without two partly finished cases. Diamond, SiC, GaN and ZnO were then set aside, as their barriers had been 0.6 to 1.2 eV off in separate checks of changing the contact, and on the other eleven it was 0.30 eV off, against 0.58 eV for predicting none, with barriers that were 0.16 eV too low on average, and nearly 0.4 eV on ZnS, ZnTe and CdTe. The difference between two contacts on one III–V crystal was worse than predicting none, and so was that between two nitrides or other such compounds on Si or Ge. On Ge, counting a later comparison, six of the seven contacts that were calculated under 0.35 eV measure 0.49 to 0.60. The ordered alloys, InAs, GaSb, AlSb, AlP, BP, BAs, BeTe, CdSe, the polar faces of CdS, compound contacts on any of these but Si and Ge, hole barriers, interface energies and the effect of changing the face are unchecked.", "properties": {"electron barrier": {"bar": "missed, with an error in a change of 0.42 eV, against a bar of 0.40 and 1.50 for predicting no change, once two partly finished cases are counted", "least_change_taken_as_resolved": "0.45 eV"}}, "failed": {"a barrier's change between two contacts on one III–V crystal": "an error in a change of 0.22 eV, against a bar of 0.40 and 0.17 for predicting no change", "a barrier's change between two nitrides or other such compounds on Si or Ge": "an error in a change of 0.36 eV, against a bar of 0.40 and 0.26 for predicting no change"}}, "notes": ["the 4f electrons of Er are held in the core, as for a trivalent atom", "every interface is clean and at 0 K; the search lets the outer 3 to 4 Å of each crystal mix, which for a reactive metal can take up most or all of the contact, as that may be only 11 Å thick", "the search is short and can miss the lowest arrangement, and the barriers have no image lowering or band bending", "the k-mesh is shifted to leave out the zone's centre, so states at a band's very edge aren't sampled; a negative barrier means that the Fermi level lies in the band, and its size is rough", "VASP supplied the band edges' small steps from the k-mesh to the true extrema, and the spin–orbit shift", "the learned potential was given Y in place of Er"], "caution": "Some of these results are doubtful; see the notes after them.", "electron_barrier_eV": 0.77, "hole_barrier_eV": 1.19, "hse06_band_gap_eV": 1.96, "interface_energy_J_per_m2": -1.71, "interface_energy_with_no_reservoir_J_per_m2": -1.14, "values_are": "means over the cells", "cells_without_a_result": 0, "barrier_standard_error_eV": 0.14, "barrier_standard_error_is": "from the 0.14 eV by which such a contact's cells usually scatter", "chemical_potentials_against_the_elements_eV": {"Zn": -0.57, "Te": -0.57, "Er": 0.0}, "cells": [{"contact_face": "(0001)", "contact_strains_percent": [2.4, -1.5], "area_angstrom2": 56.1, "formula": "Er26Te28Zn21", "electron_barrier_eV": 0.77, "hole_barrier_eV": 1.19, "interface_energy_J_per_m2": -1.71, "rough_electron_barriers_at_the_semiconductors_upper_and_lower_faces_from_the_field_in_its_middle_eV": [0.87, 0.67], "depth_of_the_deepest_atom_whose_bonding_differs_from_the_bulks_angstrom": 3.5, "k_mesh": [6, 4, 1], "largest_force_eV_per_angstrom": 0.109, "relaxation_settled": true, "thickest_mixed_layer_angstrom": 3.1, "contact_atoms": 26, "contact_atoms_over_3.6_angstrom_from_the_semiconductors": 10, "structure_from_the_learned_potential": {"lattice_angstrom": [[4.324, 4.324, 0.0], [-8.647, 4.324, 0.0], [-4.786, -0.456, 40.246]], "species": ["Er", "Er", "Er", "Er", "Er", "Te", "Te", "Te", "Er", "Er", "Er", "Te", "Te", "Zn", "Zn", "Zn", "Te", "Te", "Te", "Zn", "Zn", "Zn", "Te", "Te", "Te", "Zn", "Zn", "Zn", "Te", "Te", "Te", "Zn", "Zn", "Zn", "Te", "Te", "Te", "Zn", "Zn", "Zn", "Te", "Te", "Te", "Zn", "Zn", "Zn", "Te", "Te", "Te", "Zn", "Zn", "Zn", "Te", "Te", "Er", "Er", "Er", "Er", "Te", "Te", "Te", "Er", "Er", "Er", "Er", "Er", "Er", "Er", "Er", "Er", "Er", "Er", "Er", "Er", "Er"], "cartesian_positions_angstrom": [[-2.028, 6.096, -15.221], [-5.348, 5.204, -14.99], [-2.858, 2.725, -14.93], [4.105, 4.317, -14.59], [0.598, 3.51, -14.62], [-5.078, 2.906, -12.693], [-6.06, 6.804, -12.487], [-1.301, 2.015, -12.438], [-3.335, 5.563, -11.828], [0.684, 2.342, -10.13], [-3.566, 2.199, -10.08], [-7.572, 3.775, -10.083], [-1.497, 4.445, -9.623], [-4.628, 4.816, -9.076], [3.318, 4.155, -8.462], [0.88, 4.387, -7.905], [-4.415, 6.468, -6.892], [0.026, 2.057, -6.918], [0.07, 6.695, -6.934], [-2.162, 2.162, -5.35], [-2.162, 6.486, -5.35], [2.162, 2.162, -5.35], [-2.162, 4.324, -3.822], [-6.486, 4.324, -3.822], [2.162, 4.324, -3.822], [0.0, 0.0, -2.293], [0.0, 4.324, -2.293], [-4.324, 4.324, -2.293], [0.0, 2.162, -0.764], [0.0, 6.486, -0.764], [-4.324, 6.486, -0.764], [-2.162, 6.486, 0.764], [2.162, 2.162, 0.764], [-2.162, 2.162, 0.764], [-6.486, 4.324, 2.293], [2.162, 4.324, 2.293], [-2.162, 4.324, 2.293], [0.0, 4.324, 3.822], [-4.324, 4.324, 3.822], [0.0, 0.0, 3.822], [0.0, 6.486, 5.35], [-4.324, 6.486, 5.35], [0.0, 2.162, 5.35], [2.135, 2.043, 6.903], [-2.153, 2.149, 6.823], [-2.147, 6.62, 6.882], [-2.384, 4.35, 8.3], [2.385, 4.285, 8.344], [-6.457, 4.318, 8.6], [-0.0, 4.615, 9.207], [-5.123, 5.352, 10.878], [-3.565, 7.637, 10.793], [0.011, 2.195, 11.138], [-0.094, 6.351, 11.327], [-2.268, 4.189, 11.33], [2.207, 4.342, 11.423], [-4.242, 6.491, 13.472], [0.137, 2.225, 14.126], [-6.438, 4.25, 14.342], [-2.415, 4.076, 14.385], [2.361, 4.297, 14.528], [-1.533, 6.073, 16.55], [-4.685, 4.944, 16.81], [-4.126, 8.38, 16.856], [-2.381, 2.138, 16.856], [-6.749, 5.677, 19.579], [-3.254, 6.463, 19.6], [-0.71, 3.904, 19.438], [2.716, 4.8, 19.795], [-4.196, 3.02, 19.622], [-3.924, 8.434, 22.383], [-4.764, 4.994, 22.511], [-2.163, 2.527, 22.614], [1.202, 3.316, 22.458], [-1.25, 5.894, 22.598]]}, "structure_relaxed_in_r2scan": {"lattice_angstrom": [[4.324, 4.324, 0.0], [-8.647, 4.324, 0.0], [-4.778, -0.402, 39.81]], "species": ["Er", "Er", "Er", "Er", "Er", "Te", "Te", "Te", "Er", "Er", "Er", "Te", "Te", "Zn", "Zn", "Zn", "Te", "Te", "Te", "Zn", "Zn", "Zn", "Te", "Te", "Te", "Zn", "Zn", "Zn", "Te", "Te", "Te", "Zn", "Zn", "Zn", "Te", "Te", "Te", "Zn", "Zn", "Zn", "Te", "Te", "Te", "Zn", "Zn", "Zn", "Te", "Te", "Te", "Zn", "Zn", "Zn", "Te", "Te", "Er", "Er", "Er", "Er", "Te", "Te", "Te", "Er", "Er", "Er", "Er", "Er", "Er", "Er", "Er", "Er", "Er", "Er", "Er", "Er", "Er"], "cartesian_positions_angstrom": [[-1.991, 5.992, -15.032], [-5.325, 5.175, -14.821], [-2.886, 2.624, -14.815], [4.105, 4.199, -14.553], [0.619, 3.367, -14.624], [-5.027, 2.969, -12.583], [-6.07, 6.856, -12.364], [-1.256, 1.938, -12.426], [-3.346, 5.702, -11.686], [0.625, 2.333, -10.139], [-3.448, 2.251, -10.121], [-7.466, 3.859, -9.97], [-1.402, 4.517, -9.693], [-4.639, 4.712, -9.009], [3.316, 4.197, -8.502], [0.886, 4.401, -7.937], [-4.435, 6.479, -6.905], [0.018, 2.094, -6.898], [0.078, 6.707, -6.934], [-2.162, 2.162, -5.35], [-2.162, 6.486, -5.35], [2.162, 2.162, -5.35], [-2.162, 4.324, -3.822], [-6.486, 4.324, -3.822], [2.162, 4.324, -3.822], [0.0, 0.0, -2.293], [0.0, 4.324, -2.293], [-4.324, 4.324, -2.293], [0.0, 2.162, -0.764], [0.0, 6.486, -0.764], [-4.324, 6.486, -0.764], [-2.162, 6.486, 0.764], [2.162, 2.162, 0.764], [-2.162, 2.162, 0.764], [-6.486, 4.324, 2.293], [2.162, 4.324, 2.293], [-2.162, 4.324, 2.293], [0.0, 4.324, 3.822], [-4.324, 4.324, 3.822], [0.0, 0.0, 3.822], [0.0, 6.486, 5.35], [-4.324, 6.486, 5.35], [0.0, 2.162, 5.35], [2.132, 2.005, 6.939], [-2.149, 2.155, 6.848], [-2.152, 6.642, 6.923], [-2.356, 4.352, 8.332], [2.374, 4.278, 8.344], [-6.458, 4.314, 8.649], [0.014, 4.684, 9.225], [-5.206, 5.479, 11.008], [-3.418, 7.513, 10.951], [-0.007, 2.253, 11.31], [-0.018, 6.314, 11.356], [-2.271, 4.243, 11.38], [2.274, 4.325, 11.418], [-4.232, 6.466, 13.475], [0.079, 2.32, 14.301], [-6.517, 4.334, 14.393], [-2.429, 4.13, 14.438], [2.419, 4.266, 14.468], [-1.623, 6.153, 16.574], [-4.714, 4.931, 16.822], [-4.184, 8.355, 16.888], [-2.53, 2.033, 16.804], [-6.751, 5.674, 19.512], [-3.24, 6.478, 19.53], [-0.691, 3.851, 19.262], [2.679, 4.799, 19.737], [-4.183, 3.001, 19.506], [-3.923, 8.41, 22.199], [-4.754, 4.962, 22.258], [-2.112, 2.526, 22.376], [1.226, 3.292, 22.281], [-1.222, 5.871, 22.319]]}}], "notes_on_the_results": {"known_limit": "Where our DFT code holds a lanthanide's 4f shell in the core, it uses pslibrary's PAW files with an added f projector. That projector was set by agreement with VASP, so a repeat in VASP isn't wholly independent. ", "notes": ["in cell 1 the two interfaces together are rich in the semiconductor's anions, as the search could choose among a face's endings and add atoms; a real contact with fewer to draw on could have another barrier", "in its cell the two crystals have mixed, so the interface isn't abrupt: the barrier there is that of the mixed layer found, and not of the contact's own crystal and face, and the interface energy includes the heat of that reaction, as far as this thin cell and short search let it go", "the search could add or remove atoms at the chemical potentials given, as if from a reservoir, and the interface energy includes what that gained; had the two crystals been their only source, with pure elements left over, the same cells would give −1.14 J/m², or less if those elements reacted in turn", "the learned potential has this contact's own cell up to 4% from r²SCAN's, so its choice of cells, and the strain energy that the interface energy rests on, are less sure", "the calculated gap is 0.2 to 0.4 eV narrower than the measured one"]}, "run_times": ["structure search with the learned potential PET-MAD (75 atoms): 417 s on 16 vCPUs (AMD EPYC).", "r²SCAN relaxation in our DFT code (75 atoms): 120 s on 16 vCPUs (AMD EPYC).", "r²SCAN single point in our DFT code (75 atoms): 707 s on 16 vCPUs (AMD EPYC)."]}